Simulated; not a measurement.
{"formula": "KBiS2", "space_group": "R-3m", "property": "point defect", "of": {"defect": "Ni on Bi's site"}, "method": {"name": "DD-RSH-CAM supercell at one k-point, with the atoms held where r²SCAN+rVV10 left them after a search in PBEsol, and corrected for its size", "program": "VASP 6.6.1, with our DFT code for the band gap and the permittivities, and pydefect 0.10.1 for the correction", "known_error": "Only four levels of V to Ni in semiconductors were checked, which were 0.5 eV from measured ones on average and up to 1.2."}, "notes": ["Charges from +3 to −3 were calculated, in a supercell of 48 atoms whose images lie 11.3 Å apart. There, at one mean-value k-point, away from Γ, VASP relaxed 39 defect structures with PBEsol, and then, with r²SCAN+rVV10, the best at each charge that the defect held. A relaxation stops, often at its first step in the second functional, once it is predicted to gain under 4 meV more in the first or 8 meV in the second, and that gain is counted. One that runs out of steps may have up to 50 meV left. The size correction (after Kumagai and Oba) uses a static permittivity of 8 to 60 by axis.", "Where Ni has a partly filled d or f shell, its levels are less sure, since its structures and spins come from semilocal functionals, and a hybrid too can misplace such a shell.", "Only the nearest neighbours are listed, so longer bonds may be left out.", "The remaining notes are on the crystal's structure and ground state.", "Without spin–orbit coupling, the gap in r²SCAN+rVV10 of a compound of Pb, Bi or Po can be far wider than the real one, as it is in PbTe and Bi₂Te₃.", "With spin–orbit coupling a gap in r²SCAN+rVV10 is usually too narrow, so it needn't be nearer the real one than the gap without."], "caution": "Some of these results are doubtful; see the notes after them.", "structure": {"cell": {"a": 4.105, "c": 22.032}, "sites": [["K", "3a", 0, 0, 0], ["Bi", "3b", 0, 0, 0.5], ["S", "6c", 0, 0, 0.2382]], "relaxed_in": "r²SCAN+rVV10", "starting_structure": "a measured one from the Crystallography Open Database"}, "values": {"host_band_gap_eV": 2.36, "stable_charges": null, "transition_levels": [{"charges": "+2/-1", "above_valence_band_eV": null, "below_conduction_band_eV": null}]}, "ground_state": {"method": "r²SCAN+rVV10", "program": "our DFT code", "energy_above_hull_meV_per_atom": 0, "magnetic_order": "none"}, "notes_on_the_results": {"notes": ["VASP then ran DD-RSH-CAM on seven of the defect's structures and on the perfect cell, with the atoms held. Those are the states that were stable in r²SCAN or might become so, with any other spin that lay lowest in PBEsol but that neither of the two could hold, and the hybrid hasn't tested any other charge. The valence-band top is the perfect cell's highest level, moved by r²SCAN's step from its k-point to the true top, and the gap of 2.4 eV is DD-RSH-CAM's by our DFT code. These values leave out spin–orbit coupling, which narrows the ground state's gap by 0.55 eV. DD-RSH-CAM's share of exact exchange falls from 100% at short range to 14% at long range, which is the inverse of the crystal's electronic permittivity, and is half way between at 0.4 Å.", "As the Fermi level rises through the gap, the defect's charge seems to go from +2 to −1. (+2/−1) isn't settled: at a charge of +1, a further electron may well be held like the one before it, but this method can't show by how much. The charge of +2 may not be stable at all, since the state at a charge of 0 may lie lower. The charge of −1 may not be stable at all, since the state at a charge of +1 may lie lower.", "Counting from the valence-band top, the study from r²SCAN+rVV10's energies, in HSE06's gap of 2.1 eV, has (+3/+2) at 0.31 eV; (+2/0) at 0.63 eV; (0/−1) at 0.63 eV. That puts (+3/+2) 1.83 eV, (+2/0) 1.51 eV and (0/−1) 1.50 eV below HSE06's conduction-band bottom.", "At a charge of −1, with two unpaired electrons and 94% of the atoms' spin on one Ni, it has 6 S at 2.55 to 2.58 Å, where Bi had 6 S at 2.85 Å. At a charge of +2, with one unpaired electron and 74% of the atoms' spin on one Ni, it has 6 S at 2.23 to 2.79 Å, where Bi had 6 S at 2.85 Å, and lies 0.4 Å off the site, and 2 S atoms have moved 1.1 Å towards the defect's site, and two S have formed a bond of 2.04 Å.", "At a charge of +2, DD-RSH-CAM leaves a force of 1.0 eV/Å, net of any in the perfect cell, on an atom, so that state might gain up to some tenths of an eV by relaxing.", "These further numbers aren't settled. By DD-RSH-CAM's own states, at +3, +2, +1, 0, −1, −2 and −3, (0/−1) lies 0.13 eV inside the valence band, (+2/−1) lies 0.57 eV above the valence-band top and (+2/+1) lies 1.19 eV inside the conduction band.", "The remaining notes are on the crystal's structure and ground state.", "Learned potentials relaxed some other structures of this formula and put them higher, and DFT didn't calculate them, so one may still be lower."]}, "run_times": {"this_property": ["Our DFT code, r²SCAN DFPT permittivity and Born charges with their ground state (4 atoms, 196 k-points, further k-points of its own for the field's response): 22 s on 4 vCPUs (AMD EPYC).", "Our DFT code, RPA@r²SCAN dielectric matrix at one q-point with its ground state (4 atoms, 4 k-points, 962 empty bands, 150 eV screening cutoff): 5 s on 16 vCPUs (AMD EPYC).", "Our DFT code, DD-RSH-CAM single point (4 atoms, 100 k-points): 14 s on 16 vCPUs (AMD EPYC).", "Our DFT code, DD-RSH-CAM's screened stand-in single point with band energies (4 atoms, 100 k-points, bands at 5 k-points): 40 s on 16 vCPUs (AMD EPYC).", "Our DFT code, r²SCAN single point, 2 runs (4 atoms): 4 s (100 k-points) and 6 s (392 k-points) on 4 vCPUs (AMD EPYC).", "Our DFT code, r²SCAN single point with band energies, 4 runs (4 atoms, 100 k-points): from 4 s (bands at 15 k-points) to 7 s (bands at 69 k-points) on 4 vCPUs (AMD EPYC), summing to 22 s.", "Our DFT code, HSE06 single point with band energies (4 atoms, 100 k-points, bands at 5 k-points): 34 s on 16 vCPUs (AMD EPYC).", "Our DFT code, r²SCAN single point with band energies (4 atoms, 196 k-points, bands at 4 k-points): 7 s on 4 vCPUs (AMD EPYC).", "Our DFT code, r²SCAN DFPT Γ-point phonons, permittivity and Born charges with their ground state (4 atoms, 196 k-points, further k-points of its own for the field's response): 22 s on 4 vCPUs (AMD EPYC).", "Our DFT code, r²SCAN DFPT Γ-point phonons with their ground state (4 atoms, 578 k-points): 13 s on 16 vCPUs (AMD EPYC).", "pydefect, finite-size charge corrections, 50 runs: 2 to 4 s each on 4 vCPUs, summing to 2.0 min.", "Its runs, timed or not, include those on the perfect crystal, and the semilocal search for the defect's structures."]}}